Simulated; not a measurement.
{"subject": "A step of wet etching: the Si–O bond of SiF₃–OZr(OH)₃, attacked in water by HF with H₃O⁺, with 3 further water molecules", "context": "The cluster is a free molecule that stands for one site of a silicate of Zr, with no lattice to hold it. A metal starts with at most four neighbours here, fewer than it has in many solids, and so may react far more easily than its film. Its levels include its uptake of water, which is taken to be fast, so they aren't like for like with a nonmetal's. It can take up only the case's own few waters, which it shares with any second metal, so it may still have too few. The etchant is met in acidified HF. Clusters and etchants are crossed systematically, so this needn't be a workable etch, and one step's rate isn't a film's etch rate.", "cluster_smiles": "[OH][Zr]([OH])([OH])[O:2][Si:1](F)(F)F", "etchant_smiles": "[FH:3].[OH3+]", "numbered_atoms": "1 is the centre, 2 leaves it, and 3 or an atom like it attacks. Protons on N, O, S and halogens are free to move, so the names are of the starting forms.", "total_charge": 1, "method": {"search": "A learned potential (OrbMol-v2), with a correction for the solvent that we fitted to DFT, searched at random for the complexes, intermediates and saddles, with protons passing directly or by way of the other molecules. It kept only paths on which the named etchant breaks the named bond, though a water may bind the centre too, and which leave the cluster's other bonds whole. So an attack by another of the molecules, on another bond or on a capping group may be faster. It also left out structures with a further bridge to a metal, which can be much lower. Most of that search ran on a quicker network that we taught to copy the potential, which then refined the lowest. A second search tried more of the waters on each metal, and other ways of sharing them and their protons, at the minima and saddles of the likelier paths, and a third did so again at those that then seemed to decide the barrier. DFT converged those that seemed clearly lower, and ωB97M-V chose among them. B3LYP-D4 binds each of a metal's ligands about 10 kJ/mol more weakly than ωB97M-V. That, and its liking for H₃O⁺, were then allowed for in choosing those forms, the paths and the side wells. All structures are closed shells, so no path by way of radicals, or of the solid's own electrons and holes, was searched.", "structures_and_vibrations": "B3LYP-D4 in PySCF, in a C-PCM continuum of water with SMD's radii (but at least 2 Å for metals), then converged the lowest candidates, followed each saddle downhill to both its ends by relaxations in short steps, and gave the vibrations, by differences of its forces. Its basis is def2-SVP on H to F, and def2-TZVP on heavier atoms without the main groups' f functions, with diffuse functions on N, chalcogens and halogens. Every structure, vibration and energy here is from DFT or beyond. ", "energies": "Final energies are single points by PySCF, in the def2-TZVPD basis with density fitting, in SMD's continuum of water at 25 °C, with SMD18's radii for Br and I and at least 2 Å for each metal. Elements past Kr have def2's scalar-relativistic core potentials, and there is no other relativity, no spin–orbit coupling and no counterpoise correction. The second continuum is C-PCM, with 1.2 times the van der Waals radii (1.32 Å for H, and at least 2.4 Å for metals) and no surface tensions. The values in a vacuum are on the same structures. There most ions with two or more negative charges don't bind their last electrons, which only the basis holds in. CCSD(T) is a composite estimate of its basis limit in a vacuum, with ωB97M-V's solvation energy added: Hartree–Fock in quadruple zeta, MP2's correlation extrapolated from triple and quadruple zeta (both by PySCF), and Psi4's DLPNO-CCSD(T) less its local MP2 in triple zeta, with its normal cut-offs, but for a tight one on pairs and looser ones on triples. The bases are jun-cc-pV(n+d)Z for H, B to F and Al to Cl, cc-pwCVnZ for the d block, and aug-cc-pwCVnZ less its highest diffuse shell for the heavier p block, with core potentials from Cu on. The d block's outer cores and the heavier p block's d shells are correlated, and other cores are frozen. On 14 small reactions of ours, the local approximation was 0.014 eV (0.6% of their mean size) from canonical CCSD(T) on average, and at most 0.04 eV (3%), and bound every complex a little too weakly.", "charges_and_bond_orders": "Charges, Wiberg's bond orders (both in intrinsic atomic orbitals) and frontier levels are ωB97M-V's in SMD. Atoms are numbered by their lines in that point's own structure, and angles are in degrees.", "free_energies": "A free energy adds to each method's energy the zero-point and thermal terms of a rigid rotor and harmonic oscillator, with Grimme's free-rotor entropy for soft modes, at 1 mol/L. Each state is the lowest arrangement that was found for it, with no symmetry number or entropy of conformers, so values are for one bond. Changes of conformer and of hydrogen bonds, the moves of protons away from an intermediate's centre or within the reactants' and products' complexes, and a metal's uptake of water are all taken to be fast.", "barriers_and_rates": "The barrier is the largest rise in free energy along the path, from the separate reactants, their complex, or any intermediate that is reached before that rise's top. B3LYP-D4, with estimated thermal terms, judges which minima off the path are so reached. But where such a minimum seemed deep enough to raise the barrier, and its way in lay within about 30 kJ/mol of that top, ωB97M-V at 25 °C settles it for all methods. Every method's barrier is along the path that is lowest by ωB97M-V, which needn't be its own lowest. Rates are Eyring's, with no tunnelling or recrossing. The continuum is that of pure water at 25 °C at every temperature, which is a rough stand-in for a hot or concentrated bath, and its own entropy is counted in the energy. Bringing molecules together costs a gas's entropy here, so a barrier from the separate reactants probably grows too fast with temperature, by roughly 15 kJ/mol in 100 K, and these rates give no reliable activation energy."}, "known_errors": "These calculations missed their check against measurements, in every method. On 31 measured rates of molecules in water, ωB97M-V's barriers are 13 kJ/mol (17%) off on average, which is over a hundredfold in rate. It orders 49 of 53 clearly different pairs of molecules' rates rightly, but its differences are about as far off as the measured ones are large. Against 19 etch rates of Si, Ge and their compounds, each taken as one site's barrier, it's 27 kJ/mol (30%) off, and orders only 16 of 21 clear pairs rightly, so it doesn't predict selectivities. Its 22 activation energies are 30 kJ/mol (51%) too low on average. No molecule tested an oxidation, fluoride's attack on Si, or any bond of Si or Ge but Si–O, and nothing tested HfO₂, ZrO₂, a low-k film or any III–V compound but AlN. For Si–O bonds, ωB97M-V's barriers are 13 kJ/mol (19%) too high on average for four methylsiloxanes with H₃O⁺ and OH⁻, but 30 (30%) too low against six etch rates of silica. In our own tests, three new searches in place of the one, with an earlier and less thorough way of following them up, moved 102 barriers by 4 kJ/mol (6%) on average, 13 of them by over 10, and by at most 26. Converging and vibrating the structures again in a triple-zeta basis on every atom moved 21 smaller cases' barriers by 1.2 kJ/mol (1.4%) on average, and by at most 4. The forces leave out the grid's response. Adding it, on a finer grid, moved 34 structures' free energies by 0.3 kJ/mol on average (0.4% of a typical barrier), and by at most 3.", "separate_reactants": {"about": "The zero of every level is the cluster alone at 1 mol/L, and the etchant together with its waters at 1 mol/L, each in the continuum. That leaves out the coming together of HF and H₃O⁺ from a dilute bath, whose free energy is +21 kJ/mol by ωB97M-V at 1 mol/L, from three waters round each. Its metal has taken up no more water there, so the other levels include any that it then binds.", "cluster": {"centre": "Si6", "centre's_charge": 2.12, "centre's_neighbours": [{"atoms": "Si6–O5", "group": "O(Zr), which leaves", "length_ang": 1.564, "bond_order": 0.9, "charge": -0.98, "hydrogen_bonds_accepted": 0}, {"atoms": "Si6–F7", "group": "F", "length_ang": 1.594, "bond_order": 0.64, "charge": -0.58, "hydrogen_bonds_accepted": 0, "angle_from_the_leaving_atom": 114}, {"atoms": "Si6–F8", "group": "F", "length_ang": 1.594, "bond_order": 0.64, "charge": -0.58, "hydrogen_bonds_accepted": 0, "angle_from_the_leaving_atom": 113}, {"atoms": "Si6–F9", "group": "F", "length_ang": 1.594, "bond_order": 0.64, "charge": -0.58, "hydrogen_bonds_accepted": 0, "angle_from_the_leaving_atom": 113}], "highest_filled_eV": -11.556, "lowest_empty_eV": 0.479}, "etchant_with_its_waters": {"molecules": "HF + H₃O⁺ + 3 H₂O", "highest_filled_eV": -12.274, "imaginary_modes_counted_as_real_per_cm": ["30i"]}}, "mechanism": "associative: the centre takes a new group, and the bond breaks afterwards", "lowest_path_found": [{"point": "the reactants' complex", "molecules": "SiZrH₈O₆F₃⁺ + HF + 2 H₂O", "free_energy_at_25_C_kJ_per_mol": {"ωB97M-V": -69.6, "PBE0-D3(BJ)": -49.6, "r²SCAN-D4": -57.5, "LC-ωPBE-D3(BJ)": -61.6, "ωB97M-V in C-PCM": -82.7}, "energy_without_thermal_terms_by_ωB97M-V_kJ_per_mol": -149.2, "centre": "Si6", "centre's_charge": 2.11, "centre's_neighbours": [{"atoms": "Si6–O5", "group": "O(Zr), which leaves", "length_ang": 1.566, "bond_order": 0.89, "charge": -0.95, "hydrogen_bonds_accepted": 0}, {"atoms": "Si6–F7", "group": "F", "length_ang": 1.594, "bond_order": 0.64, "charge": -0.58, "hydrogen_bonds_accepted": 0, "angle_from_the_leaving_atom": 113}, {"atoms": "Si6–F8", "group": "F", "length_ang": 1.593, "bond_order": 0.65, "charge": -0.57, "hydrogen_bonds_accepted": 0, "angle_from_the_leaving_atom": 113}, {"atoms": "Si6–F9", "group": "F", "length_ang": 1.594, "bond_order": 0.64, "charge": -0.58, "hydrogen_bonds_accepted": 0, "angle_from_the_leaving_atom": 113}]}, {"point": "saddle 1", "what": "Between the two ends of its descents, Si6–F10 forms and H22 moves from F10 to O12.", "unstable_mode_per_cm": "143i", "that_mode_mostly_changes": ["Si6–F10"], "free_energy_at_25_C_kJ_per_mol": {"ωB97M-V": -57.7, "PBE0-D3(BJ)": -31.7, "r²SCAN-D4": -47.0, "LC-ωPBE-D3(BJ)": -47.7, "ωB97M-V in C-PCM": -67.3}, "energy_without_thermal_terms_by_ωB97M-V_kJ_per_mol": -139.4, "centre": "Si6", "centre's_charge": 2.07, "centre's_neighbours": [{"atoms": "Si6–O5", "group": "O(Zr), which leaves", "length_ang": 1.589, "bond_order": 0.83, "charge": -0.93, "hydrogen_bonds_accepted": 0}, {"atoms": "Si6–F7", "group": "F", "length_ang": 1.598, "bond_order": 0.64, "charge": -0.58, "hydrogen_bonds_accepted": 0, "angle_from_the_leaving_atom": 119}, {"atoms": "Si6–F8", "group": "F", "length_ang": 1.625, "bond_order": 0.6, "charge": -0.6, "hydrogen_bonds_accepted": 0, "angle_from_the_leaving_atom": 104}, {"atoms": "Si6–F9", "group": "F", "length_ang": 1.598, "bond_order": 0.64, "charge": -0.58, "hydrogen_bonds_accepted": 0, "angle_from_the_leaving_atom": 118}, {"atoms": "Si6–F10", "group": "F", "length_ang": 2.354, "bond_order": 0.17, "charge": -0.64, "hydrogen_bonds_accepted": 2, "angle_from_the_leaving_atom": 83}], "other_changing_bonds": [{"atoms": "F10–H22", "length_ang": 1.401, "bond_order": 0.21}, {"atoms": "O12–H22", "length_ang": 1.043, "bond_order": 0.61}]}, {"point": "intermediate 1", "what": "an adduct", "molecules": "SiZrH₉O₆F₄⁺ + 2 H₂O", "free_energy_at_25_C_kJ_per_mol": {"ωB97M-V": -88.4, "PBE0-D3(BJ)": -61.8, "r²SCAN-D4": -75.6, "LC-ωPBE-D3(BJ)": -79.1, "ωB97M-V in C-PCM": -93.6}, "energy_without_thermal_terms_by_ωB97M-V_kJ_per_mol": -175.6, "centre": "Si6", "centre's_charge": 2.03, "centre's_neighbours": [{"atoms": "Si6–O5", "group": "O(Zr), which leaves", "length_ang": 1.635, "bond_order": 0.73, "charge": -0.9, "hydrogen_bonds_accepted": 0}, {"atoms": "Si6–F7", "group": "F", "length_ang": 1.727, "bond_order": 0.48, "charge": -0.62, "hydrogen_bonds_accepted": 1, "angle_from_the_leaving_atom": 92}, {"atoms": "Si6–F8", "group": "F", "length_ang": 1.715, "bond_order": 0.49, "charge": -0.62, "hydrogen_bonds_accepted": 1, "angle_from_the_leaving_atom": 92}, {"atoms": "Si6–F9", "group": "F", "length_ang": 1.634, "bond_order": 0.59, "charge": -0.6, "hydrogen_bonds_accepted": 0, "angle_from_the_leaving_atom": 121}, {"atoms": "Si6–F10", "group": "F", "length_ang": 1.629, "bond_order": 0.6, "charge": -0.6, "hydrogen_bonds_accepted": 0, "angle_from_the_leaving_atom": 121}]}, {"point": "saddle 2", "what": "Between the two ends of its descents, H19 moves from O11 to O5.", "unstable_mode_per_cm": "644i", "that_mode_mostly_changes": ["O5–H19", "O11–H19"], "free_energy_at_25_C_kJ_per_mol": {"ωB97M-V": -57.7, "PBE0-D3(BJ)": -32.7, "r²SCAN-D4": -49.7, "LC-ωPBE-D3(BJ)": -49.7, "ωB97M-V in C-PCM": -60.1}, "energy_without_thermal_terms_by_ωB97M-V_kJ_per_mol": -133.4, "centre": "Si6", "centre's_charge": 2.05, "centre's_neighbours": [{"atoms": "Si6–O5", "group": "O(Zr), which leaves", "length_ang": 1.674, "bond_order": 0.66, "charge": -0.89, "hydrogen_bonds_accepted": 1}, {"atoms": "Si6–F7", "group": "F", "length_ang": 1.633, "bond_order": 0.6, "charge": -0.6, "hydrogen_bonds_accepted": 0, "angle_from_the_leaving_atom": 120}, {"atoms": "Si6–F8", "group": "F", "length_ang": 1.631, "bond_order": 0.6, "charge": -0.6, "hydrogen_bonds_accepted": 0, "angle_from_the_leaving_atom": 120}, {"atoms": "Si6–F9", "group": "F", "length_ang": 1.712, "bond_order": 0.49, "charge": -0.61, "hydrogen_bonds_accepted": 1, "angle_from_the_leaving_atom": 91}, {"atoms": "Si6–F10", "group": "F", "length_ang": 1.685, "bond_order": 0.53, "charge": -0.64, "hydrogen_bonds_accepted": 0, "angle_from_the_leaving_atom": 92}], "other_changing_bonds": [{"atoms": "O5–H19", "length_ang": 1.217, "bond_order": 0.4}, {"atoms": "O11–H19", "length_ang": 1.208, "bond_order": 0.42}]}, {"point": "intermediate 2", "what": "an adduct", "molecules": "SiZrH₉O₆F₄⁺ + 2 H₂O", "free_energy_at_25_C_kJ_per_mol": {"ωB97M-V": -70.6, "PBE0-D3(BJ)": -42.3, "r²SCAN-D4": -57.3, "LC-ωPBE-D3(BJ)": -60.8, "ωB97M-V in C-PCM": -72.5}, "energy_without_thermal_terms_by_ωB97M-V_kJ_per_mol": -155.2, "centre": "Si6", "centre's_charge": 2.06, "centre's_neighbours": [{"atoms": "Si6–O5", "group": "OH(Zr), which leaves", "length_ang": 1.687, "bond_order": 0.63, "charge": -0.85, "hydrogen_bonds_accepted": 0}, {"atoms": "Si6–F7", "group": "F", "length_ang": 1.698, "bond_order": 0.51, "charge": -0.61, "hydrogen_bonds_accepted": 1, "angle_from_the_leaving_atom": 90}, {"atoms": "Si6–F8", "group": "F", "length_ang": 1.622, "bond_order": 0.62, "charge": -0.59, "hydrogen_bonds_accepted": 0, "angle_from_the_leaving_atom": 120}, {"atoms": "Si6–F9", "group": "F", "length_ang": 1.623, "bond_order": 0.61, "charge": -0.59, "hydrogen_bonds_accepted": 0, "angle_from_the_leaving_atom": 122}, {"atoms": "Si6–F10", "group": "F", "length_ang": 1.697, "bond_order": 0.51, "charge": -0.61, "hydrogen_bonds_accepted": 1, "angle_from_the_leaving_atom": 90}], "imaginary_modes_counted_as_real_per_cm": ["18i"]}, {"point": "saddle 3", "what": "Between the two ends of its descents, Si6–O11 forms.", "unstable_mode_per_cm": "57i", "that_mode_mostly_changes": ["Si6–O11"], "free_energy_at_25_C_kJ_per_mol": {"ωB97M-V": -59.3, "PBE0-D3(BJ)": -29.4, "r²SCAN-D4": -43.9, "LC-ωPBE-D3(BJ)": -48.2, "ωB97M-V in C-PCM": -70.9}, "energy_without_thermal_terms_by_ωB97M-V_kJ_per_mol": -142.1, "centre": "Si6", "centre's_charge": 2.06, "centre's_neighbours": [{"atoms": "Si6–O5", "group": "OH(Zr), which leaves", "length_ang": 1.723, "bond_order": 0.59, "charge": -0.83, "hydrogen_bonds_accepted": 0}, {"atoms": "Si6–F7", "group": "F", "length_ang": 1.637, "bond_order": 0.6, "charge": -0.6, "hydrogen_bonds_accepted": 0, "angle_from_the_leaving_atom": 145}, {"atoms": "Si6–F8", "group": "F", "length_ang": 1.684, "bond_order": 0.51, "charge": -0.6, "hydrogen_bonds_accepted": 1, "angle_from_the_leaving_atom": 88}, {"atoms": "Si6–F9", "group": "F", "length_ang": 1.622, "bond_order": 0.6, "charge": -0.6, "hydrogen_bonds_accepted": 0, "angle_from_the_leaving_atom": 108}, {"atoms": "Si6–F10", "group": "F", "length_ang": 1.672, "bond_order": 0.55, "charge": -0.63, "hydrogen_bonds_accepted": 0, "angle_from_the_leaving_atom": 88}, {"atoms": "Si6–O11", "group": "OH₂", "length_ang": 2.997, "bond_order": 0.05, "charge": -0.71, "hydrogen_bonds_accepted": 1, "angle_from_the_leaving_atom": 73}]}, {"point": "intermediate 3", "what": "an adduct", "molecules": "SiZrH₁₁O₇F₄⁺ + H₂O", "free_energy_at_25_C_kJ_per_mol": {"ωB97M-V": -79.9, "PBE0-D3(BJ)": -46.9, "r²SCAN-D4": -64.4, "LC-ωPBE-D3(BJ)": -71.9, "ωB97M-V in C-PCM": -81.2}, "energy_without_thermal_terms_by_ωB97M-V_kJ_per_mol": -170.4, "centre": "Si6", "centre's_charge": 1.99, "centre's_neighbours": [{"atoms": "Si6–O5", "group": "OH(Zr), which leaves", "length_ang": 1.798, "bond_order": 0.49, "charge": -0.83, "hydrogen_bonds_accepted": 0}, {"atoms": "Si6–F7", "group": "F", "length_ang": 1.712, "bond_order": 0.48, "charge": -0.6, "hydrogen_bonds_accepted": 1, "angle_from_the_leaving_atom": 88}, {"atoms": "Si6–F8", "group": "F", "length_ang": 1.669, "bond_order": 0.54, "charge": -0.63, "hydrogen_bonds_accepted": 0, "angle_from_the_leaving_atom": 174}, {"atoms": "Si6–F9", "group": "F", "length_ang": 1.669, "bond_order": 0.55, "charge": -0.63, "hydrogen_bonds_accepted": 0, "angle_from_the_leaving_atom": 92}, {"atoms": "Si6–F10", "group": "F", "length_ang": 1.702, "bond_order": 0.5, "charge": -0.61, "hydrogen_bonds_accepted": 1, "angle_from_the_leaving_atom": 88}, {"atoms": "Si6–O11", "group": "OH₂", "length_ang": 1.89, "bond_order": 0.4, "charge": -0.7, "hydrogen_bonds_accepted": 0, "angle_from_the_leaving_atom": 87}]}, {"point": "saddle 4", "what": "Between the two ends of its descents, Si6–O5 breaks and H15 moves from O11 to O1.", "unstable_mode_per_cm": "70i", "that_mode_mostly_changes": ["O5–Si6"], "free_energy_at_25_C_kJ_per_mol": {"ωB97M-V": -51.7, "PBE0-D3(BJ)": -18.9, "r²SCAN-D4": -34.9, "LC-ωPBE-D3(BJ)": -39.6, "ωB97M-V in C-PCM": -57.7}, "energy_without_thermal_terms_by_ωB97M-V_kJ_per_mol": -137.2, "centre": "Si6", "centre's_charge": 2.03, "centre's_neighbours": [{"atoms": "Si6–O5", "group": "OH(Zr), which leaves", "length_ang": 2.697, "bond_order": 0.1, "charge": -0.78, "hydrogen_bonds_accepted": 0}, {"atoms": "Si6–F7", "group": "F", "length_ang": 1.675, "bond_order": 0.54, "charge": -0.63, "hydrogen_bonds_accepted": 0, "angle_from_the_leaving_atom": 82}, {"atoms": "Si6–F8", "group": "F", "length_ang": 1.655, "bond_order": 0.57, "charge": -0.61, "hydrogen_bonds_accepted": 0, "angle_from_the_leaving_atom": 76}, {"atoms": "Si6–F9", "group": "F", "length_ang": 1.693, "bond_order": 0.51, "charge": -0.6, "hydrogen_bonds_accepted": 1, "angle_from_the_leaving_atom": 83}, {"atoms": "Si6–F10", "group": "F", "length_ang": 1.633, "bond_order": 0.58, "charge": -0.61, "hydrogen_bonds_accepted": 0, "angle_from_the_leaving_atom": 177}, {"atoms": "Si6–O11", "group": "OH", "length_ang": 1.709, "bond_order": 0.63, "charge": -0.86, "hydrogen_bonds_accepted": 1, "angle_from_the_leaving_atom": 79}], "other_changing_bonds": [{"atoms": "O11–H15", "length_ang": 1.559, "bond_order": 0.16}]}, {"point": "the products' complex", "molecules": "ZrH₁₀O₆²⁺ + SiHOF₄⁻ + H₂O", "free_energy_at_25_C_kJ_per_mol": {"ωB97M-V": -74.2, "PBE0-D3(BJ)": -46.2, "r²SCAN-D4": -58.9, "LC-ωPBE-D3(BJ)": -63.7, "ωB97M-V in C-PCM": -76.4}, "energy_without_thermal_terms_by_ωB97M-V_kJ_per_mol": -159.8, "centre": "Si6", "centre's_charge": 2.06, "centre's_neighbours": [{"atoms": "Si6–O5", "group": "OH₂(Zr), which leaves", "length_ang": 3.768, "bond_order": 0, "charge": -0.71, "hydrogen_bonds_accepted": 0}, {"atoms": "Si6–F7", "group": "F", "length_ang": 1.626, "bond_order": 0.61, "charge": -0.59, "hydrogen_bonds_accepted": 0}, {"atoms": "Si6–F8", "group": "F", "length_ang": 1.677, "bond_order": 0.54, "charge": -0.64, "hydrogen_bonds_accepted": 0}, {"atoms": "Si6–F9", "group": "F", "length_ang": 1.646, "bond_order": 0.57, "charge": -0.58, "hydrogen_bonds_accepted": 1}, {"atoms": "Si6–F10", "group": "F", "length_ang": 1.711, "bond_order": 0.48, "charge": -0.6, "hydrogen_bonds_accepted": 1}, {"atoms": "Si6–O13", "group": "OH", "length_ang": 1.665, "bond_order": 0.69, "charge": -0.87, "hydrogen_bonds_accepted": 1}]}], "barrier": {"at_25_C_kJ_per_mol": {"ωB97M-V": 36.7, "PBE0-D3(BJ)": 42.9, "r²SCAN-D4": 40.7, "LC-ωPBE-D3(BJ)": 39.5, "ωB97M-V in C-PCM": 35.9}, "range_over_the_methods_kJ_per_mol": 7.0, "that_range_as_percent_of_ωB97M-V's_barrier": 19, "by_ωB97M-V_it_runs": "from intermediate 1 to saddle 4", "its_parts_by_ωB97M-V_kJ_per_mol": {"energy_in_a_vacuum": 87.6, "the_continuum": -49.3, "zero_point_energy": -2.5, "thermal_enthalpy": -1.3, "minus_T_times_entropy": 2.1}, "the_same_rise_by_the_structures'_B3LYP-D4_kJ_per_mol": 44.9}, "rates": [{"celsius": 25, "barrier_by_ωB97M-V_kJ_per_mol": 36.7, "log10_of_the_rate_per_second_with_1_mol_per_L_of_etchant_with_its_parts_together": {"ωB97M-V": 6.4, "PBE0-D3(BJ)": 5.3, "r²SCAN-D4": 5.7, "LC-ωPBE-D3(BJ)": 5.9, "ωB97M-V in C-PCM": 6.5}}, {"celsius": 80, "barrier_by_ωB97M-V_kJ_per_mol": 37.1, "log10_of_the_rate_per_second_with_1_mol_per_L_of_etchant_with_its_parts_together": {"ωB97M-V": 7.4, "PBE0-D3(BJ)": 6.5, "r²SCAN-D4": 6.8, "LC-ωPBE-D3(BJ)": 7.0, "ωB97M-V in C-PCM": 7.5}}], "net_reaction": {"about": "That bond's reaction with the neutral reagent, between separate molecules in the continuum with no explicit water, each at 1 mol/L but for water, which is pure. Against eight measured equilibria, ωB97M-V's net reactions are 28 kJ/mol (109%) too favourable for the four in which HF replaces a borate's OH, and 6 (47%) off on average for the rest. Against the NBS tables (Wagman et al., J. Phys. Chem. Ref. Data 11, Suppl. 2, 1982), ωB97M-V in SMD hydrates a lone HF 14 kJ/mol (43%) too weakly, and a water 4 kJ/mol (16%) too strongly, which by itself makes the side with HF too high.", "smiles": "F + [OH][Zr]([OH])([OH])[O][Si](F)(F)F >> F[Si](F)(F)F + [OH][Zr]([OH])([OH])[OH]", "free_energy_at_25_C_kJ_per_mol": {"ωB97M-V": 14.1, "PBE0-D3(BJ)": 15.0, "r²SCAN-D4": 8.6, "LC-ωPBE-D3(BJ)": 18.6, "CCSD(T)": 13.4, "ωB97M-V in C-PCM": 12.9}, "energy_without_thermal_terms_by_ωB97M-V_kJ_per_mol": 28.3}, "other_saddles_or_held_points": {"about": "These are the structures' own B3LYP-D4 energies, with no thermal terms, above the reactants' complex. None is on the paths above.", "list": [{"between": ["the products' complex", "an adduct"], "is_a_saddle": true, "energy_kJ_per_mol": 30.0, "changing_bonds_ang": ["O–Si 2.60"]}, {"between": ["intermediate 3", "an adduct"], "is_a_saddle": true, "energy_kJ_per_mol": 50.8, "changing_bonds_ang": ["O–Si 1.94", "O–H 1.19", "O–H 1.67", "O–H 1.25"]}, {"between": ["intermediate 3", "an adduct"], "is_a_saddle": true, "energy_kJ_per_mol": 52.7, "changing_bonds_ang": ["O–H 1.32", "O–H 1.03", "Si–F 2.33", "F–H 1.05", "O–H 1.50"]}, {"between": ["an adduct", "an adduct"], "is_a_saddle": true, "energy_kJ_per_mol": 53.1, "changing_bonds_ang": ["O–H 1.36", "Si–F 2.44", "F–H 1.03"]}]}, "starts_in_the_search": 9667, "series": ["SiF₃ bound to a metal through O, in which what changes is the group that leaves", "SiF₃–OZr(OH)₃ with each etchant"], "structures_ang": {"the separate cluster": ["O -0.303 1.540 -2.015", "Zr -0.789 0.687 -0.309", "O -1.140 2.047 1.068", "O -2.361 -0.472 -0.546", "O 0.768 -0.471 0.300", "Si 1.858 -1.507 0.729", "F 2.170 -2.601 -0.387", "F 3.264 -0.834 1.065", "F 1.464 -2.335 2.033", "H -0.682 1.417 -2.898", "H -1.049 3.010 1.025", "H -3.201 -0.481 -0.064"], "the reactants' complex": ["O 1.435 -1.647 -0.189", "Zr 0.994 0.569 0.074", "O 0.147 2.408 0.459", "O -1.149 -0.180 -0.011", "O 0.905 0.583 -1.961", "Si 0.480 0.184 -3.415", "F 0.756 -1.348 -3.758", "F 1.250 1.013 -4.537", "F -1.070 0.411 -3.707", "F -1.831 2.833 1.727", "O -0.884 -2.670 -1.097", "O 2.845 0.967 0.406", "O -1.901 0.273 2.562", "O 0.714 -0.036 2.224", "H 1.819 -2.133 0.558", "H -0.969 2.661 1.160", "H -1.256 -1.077 -0.413", "H -2.060 1.236 2.450", "H -0.984 -2.823 -2.050", "H -0.220 0.040 2.563", "H -1.289 -3.439 -0.666", "H 3.755 1.027 0.717", "H 0.675 -2.187 -0.531", "H 0.721 3.189 0.498", "H -2.543 -0.053 3.211", "H -1.640 -0.173 0.845", "H 1.301 0.370 2.883"], "saddle 1": ["O 0.542 2.434 -0.092", "Zr -0.683 0.689 -0.625", "O -1.466 1.724 -2.056", "O -2.436 1.333 0.638", "O 0.702 -0.396 -1.575", "Si 1.491 -1.620 -2.210", "F 2.437 -2.507 -1.277", "F 2.643 -0.911 -3.110", "F 0.777 -2.471 -3.358", "F -0.062 -2.886 -0.974", "O 0.708 -2.443 1.488", "O -1.779 -1.186 -0.709", "O 1.640 2.086 2.290", "O 0.012 0.066 1.387", "H 0.373 3.328 -0.428", "H -1.883 2.511 -2.428", "H -3.281 1.593 0.234", "H 1.022 2.491 0.782", "H 0.162 -2.966 2.095", "H 0.628 0.642 1.895", "H 0.434 -2.721 0.573", "H -1.133 -1.999 -0.814", "H -2.498 -1.410 -0.098", "H 2.602 1.971 2.351", "H 1.394 2.646 3.044", "H -2.642 0.902 1.485", "H 0.297 -0.901 1.493"], "intermediate 1": ["O 1.401 -2.359 -0.088", "Zr -0.470 -1.141 -0.259", "O -1.709 -2.495 0.350", "O -2.174 0.178 -0.608", "O 0.274 -0.322 1.354", "Si 1.486 0.077 2.376", "F 2.136 -1.523 2.328", "F 0.953 1.704 2.482", "F 2.919 0.624 1.812", "F 1.306 -0.071 3.988", "O 0.718 2.692 -0.056", "O 0.567 0.442 -1.445", "O -1.910 2.734 -0.829", "O -0.455 -2.068 -2.319", "H 1.822 -2.303 0.802", "H -2.506 -3.038 0.325", "H 0.828 2.457 0.892", "H 1.490 -3.266 -0.422", "H 1.384 3.369 -0.250", "H 0.263 -1.902 -2.954", "H -2.110 1.193 -0.689", "H 0.699 1.321 -0.979", "H 0.330 0.633 -2.367", "H -0.987 2.882 -0.511", "H -2.479 3.235 -0.225", "H -3.056 -0.055 -0.280", "H -0.718 -2.998 -2.428"], "saddle 2": ["O -0.949 -1.804 0.856", "Zr 0.652 -0.677 0.479", "O 1.819 -1.902 -0.421", "O 2.232 1.006 0.501", "O -0.043 0.393 -1.205", "Si 0.533 0.753 -2.735", "F 0.570 2.303 -3.248", "F 1.096 -0.432 -3.706", "F 2.123 0.960 -2.136", "F -1.002 0.577 -3.407", "O -2.377 0.985 -0.917", "O -0.342 0.859 1.832", "O -2.860 -0.027 1.448", "O 1.682 -1.165 2.422", "H -2.384 -0.887 1.327", "H 2.556 -2.402 -0.791", "H -3.693 -0.203 1.909", "H 3.062 0.854 0.981", "H -1.222 0.663 -1.071", "H 1.579 -0.583 3.194", "H 2.469 1.200 -0.433", "H -0.130 1.802 1.747", "H -1.325 0.772 1.886", "H -2.914 0.577 -1.617", "H -2.700 0.617 -0.039", "H -1.033 -2.759 0.720", "H 2.601 -1.480 2.424"], "intermediate 2": ["O 0.676 -1.861 0.757", "Zr 1.068 0.268 1.132", "O 2.718 0.242 2.158", "O 1.133 2.481 0.883", "O -0.507 0.655 -0.471", "Si -2.065 1.302 -0.445", "F -2.660 -0.095 -1.206", "F -2.589 2.208 -1.683", "F -3.070 1.048 0.804", "F -1.464 2.688 0.329", "O -1.663 -2.501 -0.167", "O -0.310 0.261 2.494", "O 0.386 -0.900 -2.411", "O 2.324 0.045 -0.757", "H 1.320 -2.346 0.214", "H 3.669 0.394 2.082", "H -2.103 -1.710 -0.538", "H -0.250 -2.122 0.425", "H -2.272 -2.844 0.506", "H 3.193 -0.383 -0.684", "H 1.544 3.019 1.581", "H 0.147 -1.841 -2.389", "H -1.222 0.098 2.764", "H -0.339 0.019 -1.228", "H 0.241 -0.613 -3.327", "H 0.244 2.860 0.697", "H 1.850 -0.370 -1.519"], "saddle 3": ["O -1.757 -1.449 0.407", "Zr -0.786 0.372 1.097", "O -1.121 -0.113 2.957", "O 0.647 2.046 1.369", "O -0.369 0.450 -1.164", "Si 0.503 -0.170 -2.515", "F 0.507 -1.310 -3.690", "F 1.170 -1.314 -1.475", "F 1.867 0.692 -2.678", "F -0.441 0.804 -3.494", "O -1.900 -1.920 -2.132", "O -2.174 1.706 0.796", "O 2.999 0.988 2.051", "O 1.158 -0.777 1.096", "H -1.855 -1.703 -0.568", "H -0.840 -0.801 3.575", "H 0.365 2.900 1.731", "H -0.969 1.153 -1.469", "H -1.755 -2.829 -2.438", "H 1.954 -0.306 1.447", "H 3.277 0.955 2.981", "H -2.413 2.478 0.266", "H -2.735 -1.643 -2.544", "H 3.800 1.201 1.545", "H -2.087 -2.163 0.973", "H 1.572 1.852 1.680", "H 1.383 -1.100 0.195"], "intermediate 3": ["O -1.709 -0.641 -1.565", "Zr -1.416 -0.048 0.518", "O -3.218 0.103 1.150", "O -0.500 0.211 2.523", "O 0.710 -0.531 0.119", "Si 2.359 0.176 0.222", "F 1.993 0.679 1.817", "F 3.815 0.991 0.267", "F 3.013 -1.264 0.754", "F 2.587 -0.246 -1.411", "O 1.602 1.796 -0.389", "O -0.931 1.806 -0.062", "O 0.365 -0.343 -3.086", "O -1.471 -2.277 0.981", "H -2.134 -1.488 -1.777", "H -4.075 0.047 1.589", "H -0.909 0.810 3.168", "H 0.760 -1.370 -0.367", "H 2.034 2.593 -0.043", "H -2.311 -2.763 1.006", "H 0.328 0.474 -3.607", "H -1.424 2.633 0.041", "H 0.593 1.914 -0.285", "H 1.170 -0.262 -2.531", "H -0.910 -0.524 -2.190", "H 0.466 0.420 2.477", "H -0.788 -2.898 0.678"], "saddle 4": ["O -0.011 0.539 -1.754", "Zr -1.035 -0.649 -0.237", "O -2.348 -1.605 -1.262", "O 0.060 0.536 1.338", "O 0.587 -1.785 -0.280", "Si 3.145 -0.950 -0.464", "F 3.289 -2.363 -1.352", "F 3.130 -1.858 0.920", "F 2.584 0.352 0.462", "F 4.713 -0.496 -0.509", "O 2.459 -0.164 -1.819", "O -2.357 1.201 -0.191", "O -1.217 2.921 1.536", "O -2.014 -1.388 1.620", "H 0.990 0.356 -1.817", "H -3.164 -2.001 -1.590", "H 1.026 0.573 1.156", "H 0.664 -2.648 -0.713", "H 2.547 -0.681 -2.634", "H -1.826 -1.031 2.504", "H -0.174 1.488 -1.879", "H -3.322 1.105 -0.162", "H -2.104 1.944 0.416", "H -0.807 3.728 1.186", "H -1.647 3.184 2.366", "H -0.256 1.454 1.529", "H -2.911 -1.761 1.632"], "the products' complex": ["O -0.719 -0.562 -0.901", "Zr 1.337 0.326 -1.151", "O 0.116 1.933 -2.069", "O 1.938 -1.399 0.087", "O 0.838 1.172 0.873", "Si -0.973 -1.598 2.676", "F -0.817 -2.553 3.982", "F -2.617 -1.442 2.962", "F -1.281 -2.301 1.220", "F 0.698 -1.809 2.372", "O 2.912 1.495 -1.039", "O 1.815 -0.673 -2.734", "O -0.720 0.047 2.705", "O -2.461 1.330 -1.720", "H -1.520 -0.012 -1.084", "H 0.247 0.760 1.563", "H -1.511 0.583 2.874", "H 1.503 -1.569 0.961", "H -0.946 -1.238 -0.236", "H -2.975 1.868 -1.095", "H 3.129 2.242 -0.462", "H 1.939 -1.396 -3.360", "H 1.516 1.683 1.342", "H -0.878 1.862 -2.068", "H 0.395 2.361 -2.895", "H 2.093 -2.259 -0.338", "H -3.057 1.150 -2.464"]}, "run_times": ["search by a learned potential (OrbMol-v2) plus a model of solvation (27 atoms): 665 s on 32 vCPUs (AMD EPYC).", "convergence of saddles, with the descents to their ends, by B3LYP-D4 in C-PCM water, in PySCF, 13 runs (27 atoms): 534 to 2,362 s each on 16 vCPUs (AMD EPYC, Intel Xeon).", "relaxation of the lowest candidates by B3LYP-D4 in C-PCM water, in PySCF, 5 runs (27 atoms): 573 to 1,085 s each on 16 vCPUs (AMD EPYC, Intel Xeon).", "search by a learned potential (OrbMol-v2) plus a model of solvation, 5 runs (12 to 27 atoms): 85 to 2,407 s each on 16 vCPUs (AMD EPYC, Intel Xeon).", "vibrations by B3LYP-D4 in C-PCM water, in PySCF, 11 runs (27 atoms): 694 to 1,324 s each on 32 vCPUs (AMD EPYC, Intel Xeon).", "def2-TZVPD single points in PySCF, in four functionals in SMD water, and in ωB97M-V also in C-PCM and a vacuum, 14 runs (27 atoms): 712 to 1,511 s each on 8 vCPUs (AMD EPYC, Intel Xeon).", "relaxation of the lowest candidates by B3LYP-D4 in C-PCM water, in PySCF (12 atoms): 896 s on 8 vCPUs (AMD EPYC).", "vibrations by B3LYP-D4 in C-PCM water, in PySCF (12 atoms): 173 s on 16 vCPUs (AMD EPYC).", "relaxation of the lowest candidates by B3LYP-D4 in C-PCM water, in PySCF, 8 runs (2 to 15 atoms): 12 to 165 s each on 4 vCPUs (AMD EPYC, Intel Xeon).", "vibrations by B3LYP-D4 in C-PCM water, in PySCF, 4 runs (2 to 15 atoms): 7 to 311 s each on 4 vCPUs (AMD EPYC).", "search by a learned potential (OrbMol-v2) plus a model of solvation, 3 runs (2 to 9 atoms): 11 to 228 s each on 4 vCPUs (AMD EPYC, Intel Xeon).", "def2-TZVPD single points in PySCF, in four functionals in SMD water, and in ωB97M-V also in C-PCM and a vacuum, 5 runs (2 to 15 atoms): 11 to 323 s each on 4 vCPUs (AMD EPYC, Intel Xeon)."]}